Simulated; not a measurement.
{"formula": "ZnWO4", "space_group": "P2/c", "property": "core-level shift in X-ray photoemission", "of": {"line": "Zn 2p", "reference": "zinc, in space group 194"}, "method": {"name": "r²SCAN without spin–orbit coupling, with a core electron taken out of one atom in a supercell of 48 atoms, and the valence electrons relaxed (ΔSCF). Our own script subtracts the reference crystal's result", "program": "VASP 6.6.1, with our DFT code and pydefect 0.10.1 for a charged supercell's images", "known_error": "In our tests on 16 lines of oxides with a gap, 11 shifts were 0.4 to 1.5 eV above the measured ones, by 1.1 on average, and the others, which were Ti's and those of the narrow-gap Bi₂O₂Se, were up to 0.8 below them."}, "notes": ["The hole leaves the supercell charged. The screening part includes a correction of +0.53 eV for its periodic images, with the electrons' permittivity of 4.6 to 5.3 that our DFT code gives in r²SCAN.", "Counted from the valence band's top, as the known error's measurements of such crystals are too, a shift tells as much of that top as of the atom's charge. Counted from the Fermi level, as most spectra are, the line would lie higher by up to that top's real distance from the conduction band. The top is r²SCAN's, whose error differs between kinds of state, so a small shift between two crystals with unlike tops may be the functional's.", "A positive shift is a higher binding energy than the reference's. The initial-state part is from the level's depth in the ground state, and the screening part is positive where the hole is screened less well than in the reference. Satellites, vibrations and surfaces are left out.", "The level's depth is from the crystal's own cell, and the screening part from two runs of the supercell with the same settings, with the hole and without. There the hole's atom is a species of its own, and the others may have softer PAW files.", "The reference was calculated at its measured structure.", "The remaining notes are on the crystal's structure and ground state.", "In a wide-gap oxide of Ti, V, Nb, Ta, Mo or W, the gap in r²SCAN is typically 0 to 15% below the measured edge of absorption, by our tests."], "caution": "The crystal's structure or ground state is in some doubt; see the notes after the results.", "structure": {"cell": {"a": 4.675, "b": 5.725, "c": 4.912, "beta": 90.56}, "sites": [["Zn", "2e", 0, 0.1795, 0.25], ["W", "2f", 0.5, 0.683, 0.25], ["O", "4g", 0.2438, 0.124, 0.5969], ["O", "4g", 0.2832, 0.394, 0.0635]], "relaxed_in": "r²SCAN", "starting_structure": "a measured one from the Crystallography Open Database"}, "values": {"binding_energy_from_the_valence_band_top_eV": 1019.29, "binding_energy_shift_eV": -2.51, "initial_state_part_eV": -4.51, "screening_part_eV": 2.0, "counted_from": "the valence band's top", "reference_counted_from": "the Fermi level"}, "ground_state": {"method": "r²SCAN", "program": "our DFT code", "energy_above_hull_meV_per_atom": 0, "magnetic_order": "none"}, "notes_on_the_results": {"notes": ["The remaining notes are on the crystal's structure and ground state.", "Learned potentials relaxed some other structures of this formula and put them higher, and DFT didn't calculate them, so one may still be lower."]}, "run_times": {"this_property": ["Our DFT code, r²SCAN DFPT permittivity and Born charges with their ground state (12 atoms, 72 k-points, further k-points of its own for the field's response): 13 s on 4 vCPUs (Intel Xeon 6975P-C).", "pydefect, image-charge correction: 2 s on 4 vCPUs (AMD EPYC).", "Its runs, timed or not, include those on its reference."]}}